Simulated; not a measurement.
{"formula": "C30H22Fe2N4O4", "space_group": "P-1", "property": "Bader charges", "method": {"name": "r²SCAN+rVV10, with Bader's analysis of the density", "program": "our DFT code", "known_error": "In our tests on over 100 crystals, our DFT code's and VASP's mean charges of an element differed by 0.01 e in the median, and by about 0.3 e at most, in perchlorates, where our DFT code's match a calculation with all the electrons."}, "notes": ["Sites are numbered by element in the order of the structure's list, and are given only where an element's atoms differ by 0.05 e or more.", "A Bader charge is not an oxidation state: in a salt it's usually smaller, and in an alloy it also counts how the atoms share the space.", "Our own script averages the atoms' charges, and gives any maximum of the density on a bond between two like atoms of a non-metal or metalloid to those atoms.", "The remaining notes are on the crystal's structure and ground state.", "In a crystal of molecules, the gap in r²SCAN+rVV10 was typically 35 to 45% narrower than by G₀W₀ in our tests."], "values": {"mean_charges_e": {"N": -1.55, "H": 0.09, "Fe": 0.82, "C": 0.25, "O": -1.22}, "charges_of_unlike_sites_e": {"H1": 0.1, "H2": 0.1, "H3": 0.09, "H4": 0.07, "H5": 0.11, "H6": 0.1, "H7": 0.06, "H8": 0.08, "H9": 0.05, "H10": 0.08, "H11": 0.09, "C1": 2.14, "C2": -0.13, "C3": 0.4, "C4": -0.15, "C5": -0.13, "C6": -0.13, "C7": -0.15, "C8": 2.13, "C9": 0.39, "C10": -0.15, "C11": -0.05, "C12": -0.06, "C13": -0.06, "C14": -0.14, "C15": -0.14}, "mean_basin_volumes_Å3": {"N": 15.5, "H": 6.4, "Fe": 10.2, "C": 9.8, "O": 18.4}}, "structure": {"cell": {"a": 7.731, "b": 9.117, "c": 10.146, "alpha": 112.35, "beta": 91.75, "gamma": 112.69}, "sites": [["N", "2i", 0.0163, 0.4637, 0.2244], ["N", "2i", 0.2104, 0.4905, 0.5205], ["H", "2i", 0.0473, 0.0834, 0.8411], ["H", "2i", 0.0642, 0.1251, 0.4397], ["H", "2i", 0.1681, 0.8288, 0.3039], ["H", "2i", 0.2256, 0.0761, 0.0399], ["H", "2i", 0.2921, 0.039, 0.5757], ["H", "2i", 0.3272, 0.6534, 0.9831], ["H", "2i", 0.3159, 0.005, 0.7991], ["H", "2i", 0.3558, 0.3812, 0.0169], ["H", "2i", 0.4092, 0.0717, 0.2411], ["H", "2i", 0.4059, 0.6624, 0.2452], ["H", "2i", 0.4441, 0.3902, 0.2712], ["Fe", "2i", 0.231, 0.337, 0.7367], ["C", "2i", 0.0313, 0.3314, 0.2024], ["C", "2i", 0.0374, 0.7407, 0.2225], ["C", "2i", 0.0539, 0.4457, 0.8261], ["C", "2i", 0.0773, 0.2145, 0.8538], ["C", "2i", 0.1987, 0.2136, 0.5167], ["C", "2i", 0.227, 0.5162, 0.9299], ["C", "2i", 0.2402, 0.3723, 0.9471], ["C", "2i", 0.2362, 0.6352, 0.537], ["C", "2i", 0.2867, 0.4002, 0.567], ["C", "2i", 0.3189, 0.1695, 0.589], ["C", "2i", 0.346, 0.0433, 0.0225], ["C", "2i", 0.3968, 0.003, 0.887], ["C", "2i", 0.4493, 0.0405, 0.1356], ["C", "2i", 0.4599, 0.4719, 0.6715], ["C", "2i", 0.4791, 0.328, 0.6841], ["O", "2i", 0.0607, 0.212, 0.1969], ["O", "2i", 0.2432, 0.7676, 0.5406]], "relaxed_in": "r²SCAN+rVV10", "starting_structure": "a measured one from the Crystallography Open Database"}, "ground_state": {"method": "r²SCAN+rVV10", "program": "our DFT code", "energy_above_hull_meV_per_atom": 278, "magnetic_order": "none"}, "run_times": {"this_property": ["Our DFT code, r²SCAN+rVV10 single point with Bader charges (62 atoms, 80 k-points): 57 s on 16 vCPUs (Intel Xeon)."]}}